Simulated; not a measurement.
{"formula": "TmAu2", "space_group": "I4/mmm", "property": "relaxed structure and ground state", "method": {"name": "HSEsol", "program": "our DFT code", "in_general": "The crystal is relaxed with density functional theory in our DFT code, a plane-wave PAW code, using HSEsol, a hybrid of PBEsol with a quarter of exact exchange at short range, with spin. DFT starts from a learned potential's guess (PET-MAD or PET-OMat) where that lies near the starting structure, and from the starting structure too where the guess goes far. A few collinear magnetic orders are tried wherever a moment survives, and the relaxation keeps the starting symmetry unless such an order lowers it. All this is at 0 K, for perfectly ordered crystals, without zero-point energy, spin–orbit coupling, a Hubbard U or long-range dispersion forces. Here r²SCAN relaxes each crystal first and searches its magnetic orders. HSEsol then relaxes it again on a coarser k-mesh, and its energy is corrected to the usual mesh by the change that r²SCAN shows between the two. In HSE06, where we tested it, that leaves an error of about 2 meV per atom in an insulator, and up to 20 in a metal. Where both functionals give a crystal no moments and a gap of over 0.15 eV, and r²SCAN shows that the coarser mesh displaces its structure, that is corrected in the same way.", "caveats": ["Holding 4f in the core can leave false steps in formation energy against La and Lu, which keep it in the valence. We haven't measured them in HSEsol. A frozen 4f shell overstates the lanthanides' contraction. In our r²SCAN tests against measured cells, insulators' volumes were typically 2% too large with Pr or Nd and 1 to 2% too small with Dy to Tm, against 0.5% too large with Y, La or Lu.", "HSEsol keeps HSE06's screening length, which HSE06's authors chose partly by its agreement with 13 solids' measured band gaps.", "Our PAW files hold the 4f electrons of Tm in the core, as those of a trivalent ion, so its 4f moments and levels are left out unless a method treats that shell by name."]}, "notes": ["Tm is calculated as trivalent, with its 4f electrons held in the core, so their moment and levels are left out. Its PAW file is pslibrary's, regenerated by Quantum ESPRESSO 7.5's atomic code with an added f projector that was set by agreement with VASP.", "Holding 4f in the core can leave false steps in formation energy against La and Lu, which keep it in the valence. We haven't measured them in HSEsol. A frozen 4f shell overstates the lanthanides' contraction. In our r²SCAN tests against measured cells, insulators' volumes were typically 2% too large with Pr or Nd and 1 to 2% too small with Dy to Tm, against 0.5% too large with Y, La or Lu.", "HSEsol began from r²SCAN's result, and ran on a coarser k-mesh. Its energy is corrected to the usual mesh by the change that r²SCAN shows between the two, which in a metal leaves it uncertain by 5 to 20 meV per atom."], "structure": {"cell": {"a": 3.629, "c": 8.852}, "sites": [["Tm", "2a", 0, 0, 0], ["Au", "4e", 0, 0, 0.3347]], "relaxed_in": "HSEsol", "starting_structure": "a measured one from the Crystallography Open Database", "before_relaxation": {"space_group": "I4/mmm", "cell": {"a": 3.644, "c": 8.896}, "sites": [["Tm", "2a", 0, 0, 0], ["Au", "4e", 0, 0, 0.333]]}}, "values": {"volume_Å3_per_atom": 19.43, "density_g_per_cm3": 16.04, "formation_energy_eV_per_atom": -0.936, "band_gap_eV": 0.0, "magnetic_order_without_4f_moments": "none"}, "measured": ["Measured at an unlisted temperature: a = 3.644 Å and c = 8.896 Å (Atoji, The Journal of Chemical Physics, 1970; COD 1510472). The relaxed volume is 1.3% smaller. In the measured cell, the relaxed fractional coordinates put every atom within 0.02 Å of its measured place."], "notes_on_the_results": {"notes": ["Relaxed TmAu₂: space group I4/mmm, 3 atoms in the primitive cell, 19.43 Å³ per atom, 16.04 g/cm³", "Neighbours: Tm has 10 Au (8 at 2.95 and 2 at 2.96 Å) and 4 Tm at 3.63 Å. Au has 5 Au (1 at 2.93 and 4 at 2.97 Å) and 5 Tm (4 at 2.95 and 1 at 2.96 Å).", "Formation energy: −0.936 eV per atom, from hcp Tm (space group P6_3/mmc, with weak ferromagnetic 5d moments in HSEsol) and fcc Au (space group Fm-3m).", "Magnetism: no moments. Tm's 4f moment is left out, since its 4f electrons are held in the core. No lower state with moments came from a search in r²SCAN.", "r²SCAN had relaxed the crystal to 20.00 Å³ per atom.", "Band gap (HSEsol): none, so it is a metal."]}, "run_times": {"this_calculation": ["Our DFT code, r²SCAN single point, 6 runs (3 atoms): from 4 s (512 k-points, light settings) to 12 s (3,888 k-points) on 4 vCPUs (AMD EPYC), summing to 37 s.", "Our DFT code, r²SCAN relaxation (3 atoms, 600 k-points, 5 steps): 9 s on 4 vCPUs (AMD EPYC).", "Our DFT code, r²SCAN relaxation (3 atoms, 3,888 k-points, 4 steps): 6 s on 16 vCPUs (AMD EPYC).", "Our DFT code, HSEsol relaxation (3 atoms, 432 k-points, 5 steps): 1.8 min on 16 vCPUs (AMD EPYC).", "Together these used 33 vCPU-minutes."]}}